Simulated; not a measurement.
{"material": "amorphous Al₀.₆Si₀.₄O₁.₇ on GaAs", "family": "amorphous insulators on silicon, germanium and other cubic channels", "design": {"channel": "GaAs", "host": "Al", "guest": "Si", "share": 0.4, "nitrogen": 0}, "what": "one cell of amorphous Al₀.₆Si₀.₄O₁.₇", "formula": "Al26O73Si17", "method": "Quenched from the melt with the learned potential PET-MAD, which also gave the vibrations, and relaxed with its cell in r²SCAN (our DFT code). The gap with vibrations is from one snapshot, so its difference from the gap at rest is noisy. A gap is at Γ. It passes over one filled level for every 20 anions, and up to as many empty ones that are spread over fewer than ten atoms. The optical permittivity is from r²SCAN in VASP.", "check_against_measurements": {"summary": "This method failed its check, against internal photoemission from one group on 12 channels and photoemission from seven groups on silicon. Between channels, a change in the insulator's conduction edge over the channel's valence edge was 0.68 eV off (root mean square), where 0.5 was allowed and predicting no change gives 0.70. A change of insulator was 0.69 eV off for electrons, against 0.64, and 0.87 for holes, against 0.92. Without silica, both were about twice as far off as predicting no change. Against internal photoemission, the conduction edges of insulators other than silica lay 0.5 eV too low on silicon, on average, and 0.5 eV too high on germanium. Barriers for holes were 0.7 eV too high on average, and Al₂O₃'s and HfO₂'s on silicon 0.9 to 2.3 eV too high. Nine of the alloy channels weren't compared, SiGe among them. The channel's gap, which the barrier for electrons subtracts, is unchecked, as are the density, the permittivity and the bonds.", "properties": {}}, "caveats": ["By our own rule, a cell is partly crystallised if its cations' strongest Bragg peak is over half a perfect crystal's. Glassy ones have 0.15 to 0.4 of it, and some lie between.", "The hybrid's gaps of these glasses can miss those of real films by about 2 eV either way. Silica's is 9.9 eV against a measured 8.9 (Afanas'ev and Stesmans, 2000)."], "quench_ps": 13.8, "partly_crystallised": false, "density_g_cm3": 2.517, "optical_permittivity_zz": 2.374, "gap_ev": {"r2scan": 4.791, "hse06": 5.903, "dielectric_dependent_pbe0": 8.409, "dielectric_dependent_pbe0_with_vibrations": 8.088}, "cations": {"Al": {"anions_around": 4.192, "median_bond_angstrom": 1.792}, "Si": {"anions_around": 4.0, "median_bond_angstrom": 1.613}}, "largest_force_left_ev_angstrom": 0.032, "structure_from_learned_potential": {"lattice_angstrom": [[11.629, 0.0, 0.0], [0.0, 11.629, 0.0], [0.0, 0.0, 11.629]], "sites_fractional": [["O", 0.1148, 0.052, 0.1271], ["Al", 0.4734, 0.3662, 0.2246], ["O", 0.4308, 0.2607, 0.9674], ["O", 0.6558, 0.1383, 0.6825], ["Al", 0.0564, 0.2648, 0.93], ["O", 0.8682, 0.007, 0.1023], ["Si", 0.9424, 0.8797, 0.3896], ["Si", 0.1067, 0.6533, 0.7826], ["Si", 0.698, 0.4715, 0.5937], ["O", 0.2873, 0.34, 0.7643], ["O", 0.0211, 0.409, 0.9057], ["Al", 0.3051, 0.5923, 0.9002], ["O", 0.0487, 0.4189, 0.172], ["Si", 0.4576, 0.1701, 0.0682], ["O", 0.894, 0.0919, 0.6144], ["Si", 0.0661, 0.5549, 0.2053], ["Al", 0.2044, 0.9603, 0.3733], ["Al", 0.9093, 0.9413, 0.6501], ["O", 0.6233, 0.9829, 0.2394], ["Si", 0.147, 0.5498, 0.4549], ["O", 0.124, 0.7544, 0.6965], ["O", 0.7183, 0.3362, 0.6335], ["O", 0.5393, 0.0694, 0.0214], ["O", 0.225, 0.5756, 0.7632], ["O", 0.7075, 0.9136, 0.9689], ["Si", 0.3782, 0.8412, 0.998], ["O", 0.6467, 0.0188, 0.5072], ["O", 0.0576, 0.9458, 0.3482], ["Si", 0.8313, 0.8878, 0.0443], ["O", 0.8229, 0.5161, 0.5558], ["O", 0.616, 0.474, 0.4811], ["Si", 0.2943, 0.1327, 0.5387], ["O", 0.9654, 0.8544, 0.5309], ["O", 0.2608, 0.0948, 0.41], ["O", 0.3065, 0.4661, 0.9812], ["O", 0.148, 0.7722, 0.1331], ["O", 0.2431, 0.6323, 0.5174], ["Al", 0.8488, 0.6985, 0.2163], ["Si", 0.2448, 0.0155, 0.1227], ["O", 0.3338, 0.1185, 0.1119], ["O", 0.9476, 0.2012, 0.2521], ["Al", 0.579, 0.592, 0.8174], ["Al", 0.0449, 0.7396, 0.029], ["O", 0.9372, 0.8263, 0.9789], ["Al", 0.9254, 0.323, 0.1512], ["Al", 0.1109, 0.8571, 0.5941], ["Si", 0.718, 0.4174, 0.9247], ["O", 0.4749, 0.8604, 0.1039], ["O", 0.8323, 0.9606, 0.3804], ["O", 0.6127, 0.5052, 0.9328], ["O", 0.9351, 0.3374, 0.4654], ["Al", 0.5472, 0.0343, 0.621], ["O", 0.4546, 0.6386, 0.4396], ["O", 0.1804, 0.1424, 0.6139], ["Al", 0.0537, 0.1172, 0.6866], ["Al", 0.8623, 0.2616, 0.3616], ["O", 0.976, 0.635, 0.1325], ["O", 0.815, 0.4746, 0.8445], ["O", 0.9856, 0.5907, 0.7719], ["O", 0.4048, 0.4818, 0.5886], ["Al", 0.3129, 0.3259, 0.9075], ["Al", 0.4797, 0.8001, 0.7484], ["O", 0.2718, 0.9252, 0.0189], ["Al", 0.6049, 0.959, 0.0929], ["Al", 0.3791, 0.3407, 0.6513], ["O", 0.4256, 0.6069, 0.8035], ["O", 0.3389, 0.2694, 0.5161], ["O", 0.4071, 0.8451, 0.8681], ["O", 0.9563, 0.3851, 0.6864], ["O", 0.3957, 0.7474, 0.6332], ["O", 0.8094, 0.3611, 0.2532], ["Si", 0.4832, 0.5104, 0.4674], ["O", 0.771, 0.5755, 0.2238], ["Al", 0.2219, 0.4019, 0.1005], ["Al", 0.3042, 0.3427, 0.3799], ["O", 0.4053, 0.0725, 0.5976], ["O", 0.9183, 0.7585, 0.33], ["O", 0.8071, 0.8918, 0.7386], ["O", 0.0564, 0.9654, 0.6873], ["O", 0.1986, 0.5597, 0.1457], ["Al", 0.3599, 0.7588, 0.4792], ["O", 0.7776, 0.7995, 0.136], ["Al", 0.9764, 0.1013, 0.1377], ["Al", 0.3348, 0.6061, 0.657], ["O", 0.7542, 0.1728, 0.4136], ["Al", 0.6848, 0.8746, 0.8142], ["O", 0.0423, 0.1753, 0.8179], ["Al", 0.7558, 0.1244, 0.56], ["O", 0.1913, 0.2891, 0.0003], ["O", 0.5646, 0.9254, 0.7229], ["O", 0.3451, 0.7179, 0.243], ["O", 0.3119, 0.3571, 0.2191], ["Si", 0.9467, 0.4605, 0.8039], ["O", 0.4326, 0.8646, 0.4003], ["O", 0.0895, 0.5977, 0.3336], ["Si", 0.6382, 0.2709, 0.7305], ["O", 0.2231, 0.8609, 0.4913], ["O", 0.5116, 0.2315, 0.1812], ["O", 0.0417, 0.5327, 0.5418], ["O", 0.1313, 0.6766, 0.92], ["Si", 0.2574, 0.6915, 0.1442], ["O", 0.7744, 0.4042, 0.0564], ["O", 0.1948, 0.4265, 0.4207], ["Al", 0.4142, 0.855, 0.2564], ["O", 0.4418, 0.4115, 0.3725], ["O", 0.6837, 0.2963, 0.8604], ["Al", 0.6994, 0.0224, 0.3612], ["O", 0.5085, 0.3009, 0.7081], ["O", 0.6092, 0.7401, 0.8144], ["O", 0.3344, 0.7008, 0.0199], ["Si", 0.9398, 0.4389, 0.5581], ["O", 0.5892, 0.4507, 0.193], ["O", 0.6331, 0.541, 0.6905], ["Si", 0.7245, 0.4547, 0.185], ["O", 0.962, 0.2258, 0.0431], ["O", 0.2839, 0.9428, 0.2401]]}, "structure_after_r2scan": {"lattice_angstrom": [[11.327, -0.254, -0.444], [-0.254, 12.121, -0.059], [-0.444, -0.059, 11.298]], "sites_fractional": [["O", 0.121, 0.0574, 0.1298], ["Al", 0.4748, 0.3588, 0.2279], ["O", 0.4457, 0.2761, 0.997], ["O", 0.6743, 0.1716, 0.6616], ["Al", 0.0619, 0.2621, 0.9262], ["O", 0.8663, 0.0094, 0.1272], ["Si", 0.9377, 0.87, 0.3859], ["Si", 0.1043, 0.654, 0.7817], ["Si", 0.6874, 0.5082, 0.5848], ["O", 0.2972, 0.3668, 0.7752], ["O", 0.0411, 0.4015, 0.896], ["Al", 0.3367, 0.5827, 0.9097], ["O", 0.0543, 0.424, 0.1575], ["Si", 0.4697, 0.1733, 0.0844], ["O", 0.9104, 0.0827, 0.6056], ["Si", 0.0675, 0.5548, 0.2049], ["Al", 0.2029, 0.955, 0.3662], ["Al", 0.9172, 0.9402, 0.6486], ["O", 0.5858, 0.9518, 0.2425], ["Si", 0.1267, 0.5094, 0.462], ["O", 0.1214, 0.7537, 0.6972], ["O", 0.6533, 0.378, 0.6082], ["O", 0.5714, 0.0969, 0.0421], ["O", 0.2328, 0.5952, 0.7888], ["O", 0.7065, 0.9217, 0.9764], ["Si", 0.3524, 0.8428, 0.9737], ["O", 0.6619, 0.0168, 0.5189], ["O", 0.0489, 0.9464, 0.3462], ["Si", 0.8308, 0.8922, 0.0639], ["O", 0.8146, 0.5008, 0.5303], ["O", 0.5988, 0.5582, 0.4819], ["Si", 0.3021, 0.1357, 0.5395], ["O", 0.9636, 0.8518, 0.5318], ["O", 0.2532, 0.0867, 0.4125], ["O", 0.3211, 0.4703, 0.0013], ["O", 0.1525, 0.7675, 0.1447], ["O", 0.2007, 0.5874, 0.5571], ["Al", 0.8503, 0.69, 0.2143], ["Si", 0.2465, 0.0092, 0.1135], ["O", 0.3464, 0.0991, 0.0848], ["O", 0.9544, 0.2097, 0.2519], ["Al", 0.599, 0.6126, 0.8197], ["Al", 0.0348, 0.7438, 0.0358], ["O", 0.9367, 0.8432, 0.9975], ["Al", 0.9266, 0.3244, 0.1437], ["Al", 0.1171, 0.8528, 0.5948], ["Si", 0.7379, 0.44, 0.9231], ["O", 0.4659, 0.8764, 0.0642], ["O", 0.8124, 0.9235, 0.3703], ["O", 0.6386, 0.527, 0.9383], ["O", 0.8529, 0.2795, 0.498], ["Al", 0.5641, 0.0482, 0.6252], ["O", 0.3845, 0.6309, 0.4244], ["O", 0.1978, 0.15, 0.6242], ["Al", 0.0686, 0.1089, 0.6852], ["Al", 0.8444, 0.2402, 0.3452], ["O", 0.9729, 0.6321, 0.1301], ["O", 0.8486, 0.5057, 0.8734], ["O", 0.0059, 0.5626, 0.7301], ["O", 0.4075, 0.4846, 0.5929], ["Al", 0.3255, 0.3352, 0.9221], ["Al", 0.4765, 0.8171, 0.7435], ["O", 0.2438, 0.9156, 0.0065], ["Al", 0.595, 0.9638, 0.0814], ["Al", 0.3793, 0.3473, 0.6572], ["O", 0.4433, 0.5939, 0.8058], ["O", 0.3429, 0.2696, 0.515], ["O", 0.3706, 0.8427, 0.8381], ["O", 0.9036, 0.3709, 0.6998], ["O", 0.3978, 0.7359, 0.6303], ["O", 0.8169, 0.36, 0.2606], ["Si", 0.4592, 0.5286, 0.4639], ["O", 0.7731, 0.5684, 0.2265], ["Al", 0.2185, 0.4092, 0.1042], ["Al", 0.311, 0.3399, 0.3772], ["O", 0.4187, 0.0777, 0.5936], ["O", 0.9346, 0.7494, 0.3296], ["O", 0.8171, 0.8989, 0.7439], ["O", 0.0758, 0.9638, 0.6855], ["O", 0.2073, 0.5684, 0.1614], ["Al", 0.363, 0.7678, 0.4769], ["O", 0.7763, 0.7942, 0.1408], ["Al", 0.9821, 0.1081, 0.14], ["Al", 0.3274, 0.5992, 0.6645], ["O", 0.7466, 0.1353, 0.3765], ["Al", 0.6944, 0.8848, 0.8178], ["O", 0.0508, 0.1689, 0.816], ["Al", 0.7757, 0.1376, 0.544], ["O", 0.2013, 0.2926, 0.0041], ["O", 0.5681, 0.942, 0.7321], ["O", 0.378, 0.74, 0.2267], ["O", 0.3131, 0.3503, 0.2178], ["Si", 0.9546, 0.4599, 0.8025], ["O", 0.4513, 0.8661, 0.4148], ["O", 0.066, 0.5728, 0.3443], ["Si", 0.6333, 0.2917, 0.7143], ["O", 0.2244, 0.8494, 0.4834], ["O", 0.5039, 0.2211, 0.2187], ["O", 0.0239, 0.4327, 0.5148], ["O", 0.0833, 0.6796, 0.9165], ["Si", 0.2673, 0.6974, 0.145], ["O", 0.7886, 0.4013, 0.0602], ["O", 0.2016, 0.4202, 0.4018], ["Al", 0.4414, 0.8754, 0.2617], ["O", 0.4517, 0.4166, 0.3783], ["O", 0.7016, 0.3308, 0.8412], ["Al", 0.6869, 0.9954, 0.3663], ["O", 0.4955, 0.2785, 0.7245], ["O", 0.6057, 0.7588, 0.8184], ["O", 0.3208, 0.7044, 0.0067], ["Si", 0.8993, 0.3989, 0.5606], ["O", 0.5925, 0.4329, 0.1821], ["O", 0.6779, 0.577, 0.7027], ["Si", 0.731, 0.4482, 0.1866], ["O", 0.9645, 0.2254, 0.0384], ["O", 0.2953, 0.947, 0.2389]]}, "run_times": ["r²SCAN and HSE06 on the channel's crystal in our DFT code (8 atoms): 46 s on 16 vCPUs (Intel Xeon).", "melt, quench and vibrations of the glass with PET-MAD, 6 runs (116 atoms): 2,317 to 2,415 s each on 4 vCPUs (AMD EPYC).", "r²SCAN relaxation of the glass in our DFT code, 6 runs (116 atoms): 118 to 211 s each on 16 vCPUs (AMD EPYC, Intel Xeon).", "levels of the glass in our DFT code, once with HSE06 and twice with dielectric-dependent PBE0, 6 runs (116 atoms): 167 to 314 s each on 16 vCPUs (AMD EPYC, Intel Xeon).", "melt and quench of the insulator on the channel with PET-MAD, 10 runs (254 atoms): 567 to 1,715 s each on 16 vCPUs (AMD EPYC, Intel Xeon).", "r²SCAN relaxation of the stack in our DFT code, 10 runs (254 atoms): 261 to 694 s each on 16 vCPUs (Intel Xeon)."]}